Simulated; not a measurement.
{"material": "amorphous LuYO₃ on 4H-SiC", "family": "amorphous insulators on GaN and silicon carbide", "design": {"channel": "4H-SiC", "host": "Y", "guest": "Lu", "share": 0.5, "nitrogen": 0}, "what": "one periodic stack of amorphous LuYO₃ and 4H-SiC(0001), with two interfaces", "formula": "Lu18Y18C120H24O66Si120", "method": "Quenched from the melt with the learned potential PET-MAD, and partly relaxed in r²SCAN with the channel's inner planes held. The barriers use this stack's line-up, HSE06 edges for the channel, and dielectric-dependent PBE0 edges for the vibrating glass. The channel is two mirrored halves, whose backs are capped with hydrogen and face each other across a gap.", "check_against_measurements": {"summary": "Barriers for holes were compared with 18 photoemission values from three groups, mostly of simple oxides on GaN. A change of insulator within one group's values was 0.63 eV off, against 1.03 eV for predicting no change, but among the metal oxides alone it was hardly better than predicting no change. Barriers for electrons failed the same check (1.6 eV off, no better than no change), and oxynitrides, the interface's own dipole and the other properties are unchecked.", "properties": {"barrier for holes": {"bar": "missed, with an error in a change of 0.63 eV, where 0.5 was allowed and predicting no change gives 1.03", "least_change_taken_as_resolved": "0.65 eV"}}, "failed": {"barrier for electrons": "an error in a change of 1.63 eV, against a bar of 0.50 and 1.60 for predicting no change"}}, "known_limit": "Against 12 measured cases on GaN and SiC, ten of this method's conduction edges were within about 0.8 eV, as often high as low. MgO's was about 3 eV too low, and that of an oxide of Al and Ti 1.5 eV too high. So a change in the barrier for electrons between insulators was no better than predicting none.", "caveats": ["By our own rule, a cell is partly crystallised if its cations' strongest Bragg peak is over half a perfect crystal's. Glassy ones have 0.15 to 0.4 of it, and some lie between.", "The hybrid's gaps of these glasses can miss those of real films by about 2 eV either way. Silica's is 9.9 eV against a measured 8.9 (Afanas'ev and Stesmans, 2000), and MgO's barriers on GaN are 2.3 eV for holes and 0.1 for electrons, against a measured 1.2 and 2.8 (Supardan and colleagues, 2019)."], "quench_ps": 13.8, "partly_crystallised": false, "strongest_bragg_peak_of_the_cations": 0.495, "barriers_ev": {"electrons": -0.508, "holes": 3.033}, "r2scan_gap_at_one_k_point_ev": 1.742, "largest_force_left_ev_angstrom": 0.16, "structure_from_learned_potential": {"lattice_angstrom": [[9.228, 5.328, 0.0], [-9.228, 5.328, 0.0], [0.0, 0.0, 44.967]], "sites_fractional": [["Si", 0.003, 0.503, 0.61], ["Si", 0.1655, 0.838, 0.6091], ["Si", 0.9972, 0.0035, 0.61], ["Si", 0.1673, 0.333, 0.611], ["Si", 0.336, 0.6668, 0.6109], ["Si", 0.3349, 0.169, 0.608], ["Si", 0.4995, 0.5002, 0.6103], ["Si", 0.6671, 0.8417, 0.6105], ["Si", 0.4951, 0.0007, 0.6099], ["Si", 0.6689, 0.3376, 0.6099], ["Si", 0.8346, 0.6753, 0.6098], ["Si", 0.8333, 0.1721, 0.6104], ["C", 0.1692, 0.6699, 0.5966], ["C", 0.332, 0.0016, 0.5946], ["C", 0.1667, 0.1683, 0.5955], ["C", 0.3334, 0.5, 0.5962], ["C", 0.4989, 0.8351, 0.5959], ["C", 0.5025, 0.3366, 0.5954], ["C", 0.6651, 0.6711, 0.5965], ["C", 0.8323, 0.005, 0.5959], ["C", 0.6653, 0.1689, 0.5962], ["C", 0.8358, 0.505, 0.5963], ["C", 0.9999, 0.8379, 0.5951], ["C", 0.0013, 0.3359, 0.5961], ["Si", 0.1672, 0.6671, 0.554], ["Si", 0.333, 0.0, 0.5532], ["Si", 0.1664, 0.1669, 0.5537], ["Si", 0.3332, 0.4999, 0.554], ["Si", 0.4997, 0.8334, 0.5539], ["Si", 0.5006, 0.3341, 0.5535], ["Si", 0.6661, 0.6676, 0.5541], ["Si", 0.8329, 0.0008, 0.5538], ["Si", 0.6665, 0.167, 0.5539], ["Si", 0.8338, 0.5008, 0.5539], ["Si", 1.0, 0.8342, 0.5535], ["Si", 0.0002, 0.3336, 0.5539], ["C", 0.1667, 0.5, 0.5396], ["C", 0.3333, 0.8333, 0.5396], ["C", 0.1667, 1.0, 0.5396], ["C", 0.3333, 0.3333, 0.5396], ["C", 0.5, 0.6667, 0.5396], ["C", 0.5, 0.1667, 0.5396], ["C", 0.6667, 0.5, 0.5396], ["C", 0.8333, 0.8333, 0.5396], ["C", 0.6667, 1.0, 0.5396], ["C", 0.8333, 0.3333, 0.5396], ["C", 0.0, 0.6667, 0.5396], ["C", 0.0, 0.1667, 0.5396], ["Si", 0.1667, 0.5, 0.4974], ["Si", 0.3333, 0.8333, 0.4974], ["Si", 0.1667, 1.0, 0.4974], ["Si", 0.3333, 0.3333, 0.4974], ["Si", 0.5, 0.6667, 0.4974], ["Si", 0.5, 0.1667, 0.4974], ["Si", 0.6667, 0.5, 0.4974], ["Si", 0.8333, 0.8333, 0.4974], ["Si", 0.6667, 1.0, 0.4974], ["Si", 0.8333, 0.3333, 0.4974], ["Si", 0.0, 0.6667, 0.4974], ["Si", 0.0, 0.1667, 0.4974], ["C", 0.1667, 0.6667, 0.4834], ["C", 0.3333, 0.0, 0.4834], ["C", 0.1667, 0.1667, 0.4834], ["C", 0.3333, 0.5, 0.4834], ["C", 0.5, 0.8333, 0.4834], ["C", 0.5, 0.3333, 0.4834], ["C", 0.6667, 0.6667, 0.4834], ["C", 0.8333, 0.0, 0.4834], ["C", 0.6667, 0.1667, 0.4834], ["C", 0.8333, 0.5, 0.4834], ["C", 0.0, 0.8333, 0.4834], ["C", 0.0, 0.3333, 0.4834], ["Si", 0.1667, 0.6667, 0.4414], ["Si", 0.3333, 0.0, 0.4414], ["Si", 0.1667, 0.1667, 0.4414], ["Si", 0.3333, 0.5, 0.4414], ["Si", 0.5, 0.8333, 0.4414], ["Si", 0.5, 0.3333, 0.4414], ["Si", 0.6667, 0.6667, 0.4414], ["Si", 0.8333, 0.0, 0.4414], ["Si", 0.6667, 0.1667, 0.4414], ["Si", 0.8333, 0.5, 0.4414], ["Si", 0.0, 0.8333, 0.4414], ["Si", 0.0, 0.3333, 0.4414], ["C", 1.0, 0.5, 0.4276], ["C", 0.1667, 0.8333, 0.4276], ["C", 0.0, 0.0, 0.4276], ["C", 0.1667, 0.3333, 0.4276], ["C", 0.3333, 0.6667, 0.4276], ["C", 0.3333, 0.1667, 0.4276], ["C", 0.5, 0.5, 0.4276], ["C", 0.6667, 0.8333, 0.4276], ["C", 0.5, 1.0, 0.4276], ["C", 0.6667, 0.3333, 0.4276], ["C", 0.8333, 0.6667, 0.4276], ["C", 0.8333, 0.1667, 0.4276], ["Si", 1.0, 0.5, 0.3855], ["Si", 0.1667, 0.8333, 0.3855], ["Si", 0.0, 0.0, 0.3855], ["Si", 0.1667, 0.3333, 0.3855], ["Si", 0.3333, 0.6667, 0.3855], ["Si", 0.3333, 0.1667, 0.3855], ["Si", 0.5, 0.5, 0.3855], ["Si", 0.6667, 0.8333, 0.3855], ["Si", 0.5, 1.0, 0.3855], ["Si", 0.6667, 0.3333, 0.3855], ["Si", 0.8333, 0.6667, 0.3855], ["Si", 0.8333, 0.1667, 0.3855], ["C", 0.1667, 0.6667, 0.3714], ["C", 0.3333, 0.0, 0.3714], ["C", 0.1667, 0.1667, 0.3714], ["C", 0.3333, 0.5, 0.3714], ["C", 0.5, 0.8333, 0.3714], ["C", 0.5, 0.3333, 0.3714], ["C", 0.6667, 0.6667, 0.3714], ["C", 0.8333, 0.0, 0.3714], ["C", 0.6667, 0.1667, 0.3714], ["C", 0.8333, 0.5, 0.3714], ["C", 0.0, 0.8333, 0.3714], ["C", 0.0, 0.3333, 0.3714], ["H", 0.1667, 0.6667, 0.3476], ["H", 0.3333, 0.0, 0.3476], ["H", 0.1667, 0.1667, 0.3476], ["H", 0.3333, 0.5, 0.3476], ["H", 0.5, 0.8333, 0.3476], ["H", 0.5, 0.3333, 0.3476], ["H", 0.6667, 0.6667, 0.3476], ["H", 0.8333, 0.0, 0.3476], ["H", 0.6667, 0.1667, 0.3476], ["H", 0.8333, 0.5, 0.3476], ["H", 0.0, 0.8333, 0.3476], ["H", 0.0, 0.3333, 0.3476], ["Si", 0.9974, 0.4995, 0.0008], ["Si", 0.1643, 0.8313, 0.999], ["Si", 0.005, 0.0047, 0.9995], ["Si", 0.1718, 0.3369, 0.0015], ["Si", 0.33, 0.6651, 0.0023], ["Si", 0.3345, 0.1659, 0.999], ["Si", 0.4992, 0.5024, 0.0012], ["Si", 0.6698, 0.838, 0.9994], ["Si", 0.5039, 0.0019, 0.9992], ["Si", 0.6626, 0.3343, 0.9995], ["Si", 0.832, 0.6661, 0.9987], ["Si", 0.8395, 0.1719, 0.0002], ["C", 0.164, 0.6673, 0.0145], ["C", 0.3339, 0.9982, 0.0128], ["C", 0.17, 0.1676, 0.0143], ["C", 0.3352, 0.5028, 0.0159], ["C", 0.5013, 0.8348, 0.0137], ["C", 0.4977, 0.3335, 0.0141], ["C", 0.6682, 0.6701, 0.0135], ["C", 0.8362, 0.0029, 0.0135], ["C", 0.6688, 0.169, 0.0132], ["C", 0.8304, 0.4998, 0.0139], ["C", 0.9998, 0.834, 0.013], ["C", 0.0027, 0.3359, 0.0147], ["Si", 0.1659, 0.667, 0.0563], ["Si", 0.3333, 0.9995, 0.0554], ["Si", 0.1674, 0.1665, 0.056], ["Si", 0.3337, 0.5004, 0.0569], ["Si", 0.5006, 0.8339, 0.0559], ["Si", 0.4993, 0.3331, 0.0559], ["Si", 0.6673, 0.6676, 0.0557], ["Si", 0.8339, 0.0003, 0.0558], ["Si", 0.667, 0.1671, 0.0556], ["Si", 0.8325, 0.5, 0.0558], ["Si", 1.0, 0.8334, 0.0554], ["Si", 0.0002, 0.3336, 0.0563], ["C", 0.1667, 0.5, 0.0699], ["C", 0.3333, 0.8333, 0.0699], ["C", 0.1667, 1.0, 0.0699], ["C", 0.3333, 0.3333, 0.0699], ["C", 0.5, 0.6667, 0.0699], ["C", 0.5, 0.1667, 0.0699], ["C", 0.6667, 0.5, 0.0699], ["C", 0.8333, 0.8333, 0.0699], ["C", 0.6667, 1.0, 0.0699], ["C", 0.8333, 0.3333, 0.0699], ["C", 0.0, 0.6667, 0.0699], ["C", 0.0, 0.1667, 0.0699], ["Si", 0.1667, 0.5, 0.112], ["Si", 0.3333, 0.8333, 0.112], ["Si", 0.1667, 1.0, 0.112], ["Si", 0.3333, 0.3333, 0.112], ["Si", 0.5, 0.6667, 0.112], ["Si", 0.5, 0.1667, 0.112], ["Si", 0.6667, 0.5, 0.112], ["Si", 0.8333, 0.8333, 0.112], ["Si", 0.6667, 1.0, 0.112], ["Si", 0.8333, 0.3333, 0.112], ["Si", 0.0, 0.6667, 0.112], ["Si", 0.0, 0.1667, 0.112], ["C", 0.1667, 0.6667, 0.126], ["C", 0.3333, 0.0, 0.126], ["C", 0.1667, 0.1667, 0.126], ["C", 0.3333, 0.5, 0.126], ["C", 0.5, 0.8333, 0.126], ["C", 0.5, 0.3333, 0.126], ["C", 0.6667, 0.6667, 0.126], ["C", 0.8333, 0.0, 0.126], ["C", 0.6667, 0.1667, 0.126], ["C", 0.8333, 0.5, 0.126], ["C", 0.0, 0.8333, 0.126], ["C", 0.0, 0.3333, 0.126], ["Si", 0.1667, 0.6667, 0.168], ["Si", 0.3333, 0.0, 0.168], ["Si", 0.1667, 0.1667, 0.168], ["Si", 0.3333, 0.5, 0.168], ["Si", 0.5, 0.8333, 0.168], ["Si", 0.5, 0.3333, 0.168], ["Si", 0.6667, 0.6667, 0.168], ["Si", 0.8333, 0.0, 0.168], ["Si", 0.6667, 0.1667, 0.168], ["Si", 0.8333, 0.5, 0.168], ["Si", 0.0, 0.8333, 0.168], ["Si", 0.0, 0.3333, 0.168], ["C", 1.0, 0.5, 0.1819], ["C", 0.1667, 0.8333, 0.1819], ["C", 0.0, 0.0, 0.1819], ["C", 0.1667, 0.3333, 0.1819], ["C", 0.3333, 0.6667, 0.1819], ["C", 0.3333, 0.1667, 0.1819], ["C", 0.5, 0.5, 0.1819], ["C", 0.6667, 0.8333, 0.1819], ["C", 0.5, 1.0, 0.1819], ["C", 0.6667, 0.3333, 0.1819], ["C", 0.8333, 0.6667, 0.1819], ["C", 0.8333, 0.1667, 0.1819], ["Si", 1.0, 0.5, 0.224], ["Si", 0.1667, 0.8333, 0.224], ["Si", 0.0, 0.0, 0.224], ["Si", 0.1667, 0.3333, 0.224], ["Si", 0.3333, 0.6667, 0.224], ["Si", 0.3333, 0.1667, 0.224], ["Si", 0.5, 0.5, 0.224], ["Si", 0.6667, 0.8333, 0.224], ["Si", 0.5, 1.0, 0.224], ["Si", 0.6667, 0.3333, 0.224], ["Si", 0.8333, 0.6667, 0.224], ["Si", 0.8333, 0.1667, 0.224], ["C", 0.1667, 0.6667, 0.238], ["C", 0.3333, 0.0, 0.238], ["C", 0.1667, 0.1667, 0.238], ["C", 0.3333, 0.5, 0.238], ["C", 0.5, 0.8333, 0.238], ["C", 0.5, 0.3333, 0.238], ["C", 0.6667, 0.6667, 0.238], ["C", 0.8333, 0.0, 0.238], ["C", 0.6667, 0.1667, 0.238], ["C", 0.8333, 0.5, 0.238], ["C", 0.0, 0.8333, 0.238], ["C", 0.0, 0.3333, 0.238], ["H", 0.1667, 0.6667, 0.2618], ["H", 0.3333, 0.0, 0.2618], ["H", 0.1667, 0.1667, 0.2618], ["H", 0.3333, 0.5, 0.2618], ["H", 0.5, 0.8333, 0.2618], ["H", 0.5, 0.3333, 0.2618], ["H", 0.6667, 0.6667, 0.2618], ["H", 0.8333, 0.0, 0.2618], ["H", 0.6667, 0.1667, 0.2618], ["H", 0.8333, 0.5, 0.2618], ["H", 0.0, 0.8333, 0.2618], ["H", 0.0, 0.3333, 0.2618], ["O", 0.8536, 0.1568, 0.7089], ["O", 0.6983, 0.6055, 0.7986], ["Lu", 0.3823, 0.1895, 0.8074], ["Lu", 0.8277, 0.4595, 0.8059], ["O", 0.316, 0.3488, 0.7955], ["Lu", 0.157, 0.63, 0.9333], ["O", 0.1854, 0.3435, 0.9663], ["O", 0.8341, 0.4525, 0.8541], ["O", 0.9366, 0.8404, 0.7589], ["O", 0.0117, 0.2164, 0.8558], ["O", 0.5825, 0.1889, 0.7033], ["Y", 0.8493, 0.0221, 0.7441], ["O", 0.1801, 0.7266, 0.7598], ["O", 0.0069, 0.5044, 0.647], ["Y", 0.1639, 0.0332, 0.6725], ["O", 0.8534, 0.1789, 0.9636], ["O", 0.4846, 0.997, 0.6458], ["O", 0.6748, 0.3488, 0.6467], ["O", 0.6641, 0.8556, 0.6475], ["O", 0.6291, 0.217, 0.8084], ["Y", 0.6105, 0.1991, 0.7494], ["Lu", 0.3401, 0.9865, 0.9341], ["O", 0.4386, 0.1297, 0.8991], ["Lu", 0.489, 0.7767, 0.7443], ["Lu", 0.4882, 0.6778, 0.9389], ["O", 0.7839, 0.2417, 0.9045], ["O", 0.7936, 0.4365, 0.7573], ["O", 0.8633, 0.9992, 0.9117], ["Lu", 0.479, 0.5731, 0.8012], ["O", 0.0298, 0.4483, 0.7992], ["Y", 0.0107, 0.4095, 0.8696], ["O", 0.3438, 0.158, 0.9625], ["O", 0.6611, 0.5272, 0.6999], ["O", 0.515, 0.0059, 0.9622], ["O", 0.8376, 0.6872, 0.6458], ["Y", 0.5443, 0.6785, 0.6752], ["Y", 0.2092, 0.7002, 0.8074], ["O", 0.636, 0.0081, 0.7604], ["O", 0.4948, 0.509, 0.965], ["O", 0.1359, 0.9152, 0.8971], ["Y", 0.6483, 0.0475, 0.6778], ["O", 0.3755, 0.9115, 0.8299], ["Lu", 0.5906, 0.9885, 0.8094], ["Lu", 0.0165, 0.7217, 0.8668], ["O", 0.0667, 0.1709, 0.7611], ["O", 0.6877, 0.8065, 0.7252], ["Lu", 0.8379, 0.5333, 0.6716], ["Y", 0.6277, 0.2371, 0.8692], ["Lu", 0.4137, 0.7871, 0.8657], ["Y", 0.8952, 0.8232, 0.807], ["Y", 0.6124, 0.5517, 0.8678], ["O", 0.4775, 0.5618, 0.7517], ["Y", 0.018, 0.3328, 0.678], ["Y", 0.9521, 0.8421, 0.9314], ["Lu", 0.813, 0.431, 0.9311], ["O", 0.1604, 0.073, 0.825], ["Y", 0.7172, 0.6264, 0.7431], ["O", 0.4974, 0.5538, 0.9055], ["Lu", 0.0298, 0.5091, 0.7449], ["O", 0.0966, 0.4307, 0.9127], ["O", 0.1764, 0.643, 0.8589], ["O", 0.3435, 0.6625, 0.6476], ["O", 0.6484, 0.4172, 0.9019], ["O", 0.4942, 0.6533, 0.8465], ["O", 0.2894, 0.227, 0.7056], ["O", 0.1625, 0.3263, 0.6472], ["O", 0.8315, 0.6655, 0.9624], ["O", 0.2441, 0.243, 0.9098], ["Lu", 0.7044, 0.0471, 0.9325], ["O", 0.648, 0.3356, 0.9634], ["O", 0.8305, 0.998, 0.8106], ["O", 0.1598, 0.8245, 0.9616], ["O", 0.4698, 0.308, 0.8495], ["O", 0.1568, 0.4351, 0.7227], ["O", 0.3173, 0.6548, 0.9662], ["O", 0.3768, 0.1019, 0.7646], ["O", 0.9922, 0.0049, 0.6459], ["O", 0.8315, 0.1813, 0.6471], ["O", 0.4405, 0.7495, 0.7922], ["O", 0.0084, 0.5691, 0.7021], ["Lu", 0.2667, 0.3386, 0.7413], ["Y", 0.2559, 0.1283, 0.8737], ["O", 0.1658, 0.8474, 0.6456], ["O", 0.3423, 0.1703, 0.6445], ["O", 0.6297, 0.9951, 0.8601], ["Y", 0.0745, 0.2201, 0.8077], ["Lu", 0.4598, 0.3506, 0.9308], ["Lu", 0.171, 0.917, 0.7486], ["O", 0.8403, 0.7781, 0.8603], ["O", 0.3884, 0.7994, 0.9133], ["O", 0.189, 0.896, 0.7051], ["O", 0.0047, 0.7024, 0.8171], ["Lu", 0.061, 0.2269, 0.9315], ["O", 0.9745, 0.6313, 0.9102], ["O", 0.015, 0.0143, 0.9632], ["O", 0.4981, 0.4936, 0.6471], ["Y", 0.8325, 0.9938, 0.863], ["Y", 0.4936, 0.3122, 0.6785], ["Y", 0.2283, 0.7397, 0.6783], ["O", 0.4462, 0.8034, 0.7], ["O", 0.9915, 0.4999, 0.9647], ["O", 0.6673, 0.847, 0.9623]]}, "structure_after_r2scan": {"lattice_angstrom": [[9.228, 5.328, 0.0], [-9.228, 5.328, 0.0], [0.0, 0.0, 44.967]], "sites_fractional": [["Si", 0.0045, 0.502, 0.6092], ["Si", 0.1672, 0.8353, 0.6085], ["Si", 0.9978, 0.0021, 0.6098], ["Si", 0.1678, 0.333, 0.6108], ["Si", 0.3364, 0.666, 0.6096], ["Si", 0.3328, 0.1653, 0.6078], ["Si", 0.4988, 0.4959, 0.6101], ["Si", 0.6662, 0.838, 0.6102], ["Si", 0.4965, 0.9998, 0.6092], ["Si", 0.6686, 0.3341, 0.609], ["Si", 0.8354, 0.6724, 0.61], ["Si", 0.8344, 0.171, 0.6096], ["C", 0.1696, 0.6683, 0.5958], ["C", 0.3325, 0.9999, 0.5944], ["C", 0.1664, 0.1675, 0.5955], ["C", 0.3341, 0.4987, 0.596], ["C", 0.4999, 0.8342, 0.5955], ["C", 0.5014, 0.333, 0.5954], ["C", 0.6654, 0.6683, 0.5969], ["C", 0.8322, 0.0026, 0.596], ["C", 0.6665, 0.1672, 0.5956], ["C", 0.8358, 0.503, 0.5962], ["C", 0.0004, 0.8361, 0.5953], ["C", 0.0019, 0.3347, 0.5958], ["Si", 0.1673, 0.6669, 0.5536], ["Si", 0.3331, 0.9997, 0.553], ["Si", 0.1663, 0.1668, 0.5536], ["Si", 0.3333, 0.4994, 0.5539], ["Si", 0.5, 0.8333, 0.5536], ["Si", 0.5002, 0.3334, 0.5534], ["Si", 0.6661, 0.6671, 0.5541], ["Si", 0.8328, 0.0003, 0.5538], ["Si", 0.6666, 0.1666, 0.5536], ["Si", 0.8339, 0.5006, 0.5538], ["Si", 0.0, 0.8339, 0.5536], ["Si", 0.0004, 0.3333, 0.5537], ["C", 0.1667, 0.5, 0.5396], ["C", 0.3333, 0.8333, 0.5396], ["C", 0.1667, 1.0, 0.5396], ["C", 0.3333, 0.3333, 0.5396], ["C", 0.5, 0.6667, 0.5396], ["C", 0.5, 0.1667, 0.5396], ["C", 0.6667, 0.5, 0.5396], ["C", 0.8333, 0.8333, 0.5396], ["C", 0.6667, 1.0, 0.5396], ["C", 0.8333, 0.3333, 0.5396], ["C", 0.0, 0.6667, 0.5396], ["C", 0.0, 0.1667, 0.5396], ["Si", 0.1667, 0.5, 0.4974], ["Si", 0.3333, 0.8333, 0.4974], ["Si", 0.1667, 1.0, 0.4974], ["Si", 0.3333, 0.3333, 0.4974], ["Si", 0.5, 0.6667, 0.4974], ["Si", 0.5, 0.1667, 0.4974], ["Si", 0.6667, 0.5, 0.4974], ["Si", 0.8333, 0.8333, 0.4974], ["Si", 0.6667, 1.0, 0.4974], ["Si", 0.8333, 0.3333, 0.4974], ["Si", 0.0, 0.6667, 0.4974], ["Si", 0.0, 0.1667, 0.4974], ["C", 0.1667, 0.6667, 0.4834], ["C", 0.3333, 0.0, 0.4834], ["C", 0.1667, 0.1667, 0.4834], ["C", 0.3333, 0.5, 0.4834], ["C", 0.5, 0.8333, 0.4834], ["C", 0.5, 0.3333, 0.4834], ["C", 0.6667, 0.6667, 0.4834], ["C", 0.8333, 0.0, 0.4834], ["C", 0.6667, 0.1667, 0.4834], ["C", 0.8333, 0.5, 0.4834], ["C", 0.0, 0.8333, 0.4834], ["C", 0.0, 0.3333, 0.4834], ["Si", 0.1667, 0.6667, 0.4414], ["Si", 0.3333, 0.0, 0.4414], ["Si", 0.1667, 0.1667, 0.4414], ["Si", 0.3333, 0.5, 0.4414], ["Si", 0.5, 0.8333, 0.4414], ["Si", 0.5, 0.3333, 0.4414], ["Si", 0.6667, 0.6667, 0.4414], ["Si", 0.8333, 0.0, 0.4414], ["Si", 0.6667, 0.1667, 0.4414], ["Si", 0.8333, 0.5, 0.4414], ["Si", 0.0, 0.8333, 0.4414], ["Si", 0.0, 0.3333, 0.4414], ["C", 1.0, 0.5, 0.4276], ["C", 0.1667, 0.8333, 0.4276], ["C", 0.0, 0.0, 0.4276], ["C", 0.1667, 0.3333, 0.4276], ["C", 0.3333, 0.6667, 0.4276], ["C", 0.3333, 0.1667, 0.4276], ["C", 0.5, 0.5, 0.4276], ["C", 0.6667, 0.8333, 0.4276], ["C", 0.5, 1.0, 0.4276], ["C", 0.6667, 0.3333, 0.4276], ["C", 0.8333, 0.6667, 0.4276], ["C", 0.8333, 0.1667, 0.4276], ["Si", 1.0, 0.5, 0.3855], ["Si", 0.1667, 0.8333, 0.3855], ["Si", 0.0, 0.0, 0.3855], ["Si", 0.1667, 0.3333, 0.3855], ["Si", 0.3333, 0.6667, 0.3855], ["Si", 0.3333, 0.1667, 0.3855], ["Si", 0.5, 0.5, 0.3855], ["Si", 0.6667, 0.8333, 0.3855], ["Si", 0.5, 1.0, 0.3855], ["Si", 0.6667, 0.3333, 0.3855], ["Si", 0.8333, 0.6667, 0.3855], ["Si", 0.8333, 0.1667, 0.3855], ["C", 0.1667, 0.6667, 0.3714], ["C", 0.3333, 0.0, 0.3714], ["C", 0.1667, 0.1667, 0.3714], ["C", 0.3333, 0.5, 0.3714], ["C", 0.5, 0.8333, 0.3714], ["C", 0.5, 0.3333, 0.3714], ["C", 0.6667, 0.6667, 0.3714], ["C", 0.8333, 0.0, 0.3714], ["C", 0.6667, 0.1667, 0.3714], ["C", 0.8333, 0.5, 0.3714], ["C", 0.0, 0.8333, 0.3714], ["C", 0.0, 0.3333, 0.3714], ["H", 0.1667, 0.6667, 0.3476], ["H", 0.3333, 0.0, 0.3476], ["H", 0.1667, 0.1667, 0.3476], ["H", 0.3333, 0.5, 0.3476], ["H", 0.5, 0.8333, 0.3476], ["H", 0.5, 0.3333, 0.3476], ["H", 0.6667, 0.6667, 0.3476], ["H", 0.8333, 0.0, 0.3476], ["H", 0.6667, 0.1667, 0.3476], ["H", 0.8333, 0.5, 0.3476], ["H", 0.0, 0.8333, 0.3476], ["H", 0.0, 0.3333, 0.3476], ["Si", 0.9955, 0.4968, 0.0007], ["Si", 0.1614, 0.8271, 0.999], ["Si", 0.0036, 0.0025, 0.9993], ["Si", 0.1691, 0.3357, 0.0011], ["Si", 0.3286, 0.6623, 0.0021], ["Si", 0.3336, 0.164, 0.9991], ["Si", 0.4968, 0.4967, 0.0015], ["Si", 0.6666, 0.8316, 0.0004], ["Si", 0.5019, 0.9979, 0.9994], ["Si", 0.664, 0.3328, 0.9985], ["Si", 0.8294, 0.6634, 0.9992], ["Si", 0.8378, 0.1691, 0.0001], ["C", 0.1627, 0.6644, 0.0142], ["C", 0.3319, 0.9954, 0.0124], ["C", 0.1689, 0.1668, 0.0138], ["C", 0.3335, 0.4999, 0.0156], ["C", 0.4993, 0.8317, 0.0138], ["C", 0.4984, 0.3302, 0.0138], ["C", 0.6651, 0.6652, 0.014], ["C", 0.8343, 0.9997, 0.0132], ["C", 0.6675, 0.1666, 0.0127], ["C", 0.8297, 0.4977, 0.0137], ["C", 0.9986, 0.8322, 0.0129], ["C", 0.0004, 0.3334, 0.0146], ["Si", 0.1656, 0.6664, 0.0562], ["Si", 0.3328, 0.9988, 0.0554], ["Si", 0.1673, 0.1666, 0.0558], ["Si", 0.3333, 0.4998, 0.0567], ["Si", 0.5, 0.8332, 0.056], ["Si", 0.4997, 0.3325, 0.0559], ["Si", 0.6665, 0.6665, 0.056], ["Si", 0.8336, 0.9999, 0.0557], ["Si", 0.6669, 0.167, 0.0554], ["Si", 0.8322, 0.4994, 0.0557], ["Si", 0.9999, 0.8331, 0.0555], ["Si", 0.9998, 0.3332, 0.0562], ["C", 0.1667, 0.5, 0.0699], ["C", 0.3333, 0.8333, 0.0699], ["C", 0.1667, 1.0, 0.0699], ["C", 0.3333, 0.3333, 0.0699], ["C", 0.5, 0.6667, 0.0699], ["C", 0.5, 0.1667, 0.0699], ["C", 0.6667, 0.5, 0.0699], ["C", 0.8333, 0.8333, 0.0699], ["C", 0.6667, 1.0, 0.0699], ["C", 0.8333, 0.3333, 0.0699], ["C", 0.0, 0.6667, 0.0699], ["C", 0.0, 0.1667, 0.0699], ["Si", 0.1667, 0.5, 0.112], ["Si", 0.3333, 0.8333, 0.112], ["Si", 0.1667, 1.0, 0.112], ["Si", 0.3333, 0.3333, 0.112], ["Si", 0.5, 0.6667, 0.112], ["Si", 0.5, 0.1667, 0.112], ["Si", 0.6667, 0.5, 0.112], ["Si", 0.8333, 0.8333, 0.112], ["Si", 0.6667, 1.0, 0.112], ["Si", 0.8333, 0.3333, 0.112], ["Si", 0.0, 0.6667, 0.112], ["Si", 0.0, 0.1667, 0.112], ["C", 0.1667, 0.6667, 0.126], ["C", 0.3333, 0.0, 0.126], ["C", 0.1667, 0.1667, 0.126], ["C", 0.3333, 0.5, 0.126], ["C", 0.5, 0.8333, 0.126], ["C", 0.5, 0.3333, 0.126], ["C", 0.6667, 0.6667, 0.126], ["C", 0.8333, 0.0, 0.126], ["C", 0.6667, 0.1667, 0.126], ["C", 0.8333, 0.5, 0.126], ["C", 0.0, 0.8333, 0.126], ["C", 0.0, 0.3333, 0.126], ["Si", 0.1667, 0.6667, 0.168], ["Si", 0.3333, 0.0, 0.168], ["Si", 0.1667, 0.1667, 0.168], ["Si", 0.3333, 0.5, 0.168], ["Si", 0.5, 0.8333, 0.168], ["Si", 0.5, 0.3333, 0.168], ["Si", 0.6667, 0.6667, 0.168], ["Si", 0.8333, 0.0, 0.168], ["Si", 0.6667, 0.1667, 0.168], ["Si", 0.8333, 0.5, 0.168], ["Si", 0.0, 0.8333, 0.168], ["Si", 0.0, 0.3333, 0.168], ["C", 1.0, 0.5, 0.1819], ["C", 0.1667, 0.8333, 0.1819], ["C", 0.0, 0.0, 0.1819], ["C", 0.1667, 0.3333, 0.1819], ["C", 0.3333, 0.6667, 0.1819], ["C", 0.3333, 0.1667, 0.1819], ["C", 0.5, 0.5, 0.1819], ["C", 0.6667, 0.8333, 0.1819], ["C", 0.5, 1.0, 0.1819], ["C", 0.6667, 0.3333, 0.1819], ["C", 0.8333, 0.6667, 0.1819], ["C", 0.8333, 0.1667, 0.1819], ["Si", 1.0, 0.5, 0.224], ["Si", 0.1667, 0.8333, 0.224], ["Si", 0.0, 0.0, 0.224], ["Si", 0.1667, 0.3333, 0.224], ["Si", 0.3333, 0.6667, 0.224], ["Si", 0.3333, 0.1667, 0.224], ["Si", 0.5, 0.5, 0.224], ["Si", 0.6667, 0.8333, 0.224], ["Si", 0.5, 1.0, 0.224], ["Si", 0.6667, 0.3333, 0.224], ["Si", 0.8333, 0.6667, 0.224], ["Si", 0.8333, 0.1667, 0.224], ["C", 0.1667, 0.6667, 0.238], ["C", 0.3333, 0.0, 0.238], ["C", 0.1667, 0.1667, 0.238], ["C", 0.3333, 0.5, 0.238], ["C", 0.5, 0.8333, 0.238], ["C", 0.5, 0.3333, 0.238], ["C", 0.6667, 0.6667, 0.238], ["C", 0.8333, 0.0, 0.238], ["C", 0.6667, 0.1667, 0.238], ["C", 0.8333, 0.5, 0.238], ["C", 0.0, 0.8333, 0.238], ["C", 0.0, 0.3333, 0.238], ["H", 0.1667, 0.6667, 0.2618], ["H", 0.3333, 0.0, 0.2618], ["H", 0.1667, 0.1667, 0.2618], ["H", 0.3333, 0.5, 0.2618], ["H", 0.5, 0.8333, 0.2618], ["H", 0.5, 0.3333, 0.2618], ["H", 0.6667, 0.6667, 0.2618], ["H", 0.8333, 0.0, 0.2618], ["H", 0.6667, 0.1667, 0.2618], ["H", 0.8333, 0.5, 0.2618], ["H", 0.0, 0.8333, 0.2618], ["H", 0.0, 0.3333, 0.2618], ["O", 0.8529, 0.116, 0.7074], ["O", 0.6778, 0.554, 0.804], ["Lu", 0.3749, 0.1094, 0.8096], ["Lu", 0.8135, 0.4224, 0.8063], ["O", 0.2947, 0.2976, 0.7949], ["Lu", 0.1532, 0.6147, 0.933], ["O", 0.1757, 0.3458, 0.9655], ["O", 0.8249, 0.3773, 0.852], ["O", 0.9005, 0.7832, 0.7593], ["O", 0.028, 0.185, 0.855], ["O", 0.5807, 0.1626, 0.703], ["Y", 0.8359, 0.9731, 0.7414], ["O", 0.1578, 0.7039, 0.7603], ["O", 0.0132, 0.506, 0.6463], ["Y", 0.1555, 0.011, 0.6721], ["O", 0.8502, 0.1749, 0.963], ["O", 0.4916, 0.0004, 0.6452], ["O", 0.6746, 0.3396, 0.6459], ["O", 0.6587, 0.8466, 0.6475], ["O", 0.6184, 0.173, 0.8048], ["Y", 0.5977, 0.1612, 0.749], ["Lu", 0.3353, 0.9838, 0.936], ["O", 0.4265, 0.1246, 0.9006], ["Lu", 0.4746, 0.7325, 0.7448], ["Lu", 0.4879, 0.6605, 0.9397], ["O", 0.7517, 0.1899, 0.9049], ["O", 0.7811, 0.4023, 0.7576], ["O", 0.8594, 0.9775, 0.9121], ["Lu", 0.4562, 0.5178, 0.8025], ["O", 0.0251, 0.4313, 0.7986], ["Y", 0.0242, 0.3884, 0.8639], ["O", 0.3435, 0.1563, 0.9623], ["O", 0.6609, 0.4923, 0.7001], ["O", 0.5096, 0.9956, 0.9621], ["O", 0.8398, 0.6785, 0.6462], ["Y", 0.5278, 0.6627, 0.6738], ["Y", 0.1974, 0.6764, 0.8063], ["O", 0.627, 0.9666, 0.7591], ["O", 0.4885, 0.4934, 0.9651], ["O", 0.1351, 0.9156, 0.8973], ["Y", 0.6567, 0.0375, 0.6752], ["O", 0.3705, 0.9033, 0.826], ["Lu", 0.5892, 0.9521, 0.8079], ["Lu", 0.0338, 0.7297, 0.868], ["O", 0.0659, 0.0852, 0.7592], ["O", 0.6667, 0.7623, 0.7231], ["Lu", 0.8356, 0.5173, 0.6706], ["Y", 0.6147, 0.1994, 0.8701], ["Lu", 0.4119, 0.7516, 0.865], ["Y", 0.8718, 0.775, 0.808], ["Y", 0.6183, 0.5291, 0.8667], ["O", 0.4665, 0.5178, 0.7534], ["Y", 0.0155, 0.3148, 0.6793], ["Y", 0.9487, 0.8284, 0.9326], ["Lu", 0.8223, 0.3968, 0.9283], ["O", 0.144, 0.0131, 0.8262], ["Y", 0.6991, 0.5802, 0.7429], ["O", 0.528, 0.5541, 0.9061], ["Lu", 0.0196, 0.4807, 0.7463], ["O", 0.0515, 0.4032, 0.9113], ["O", 0.1776, 0.6285, 0.8578], ["O", 0.3439, 0.6627, 0.6462], ["O", 0.6573, 0.3948, 0.8992], ["O", 0.4704, 0.6005, 0.8472], ["O", 0.2894, 0.1993, 0.7054], ["O", 0.1635, 0.3307, 0.6471], ["O", 0.8247, 0.664, 0.9631], ["O", 0.2526, 0.2577, 0.9097], ["Lu", 0.6979, 0.0209, 0.9352], ["O", 0.6563, 0.3344, 0.9617], ["O", 0.8217, 0.9608, 0.8107], ["O", 0.1534, 0.8163, 0.961], ["O", 0.4604, 0.2696, 0.8471], ["O", 0.1329, 0.3803, 0.7289], ["O", 0.3176, 0.6533, 0.9657], ["O", 0.3647, 0.0678, 0.7634], ["O", 0.9934, 0.0048, 0.6458], ["O", 0.8346, 0.1814, 0.6466], ["O", 0.4269, 0.7092, 0.7937], ["O", 0.9987, 0.5163, 0.7013], ["Lu", 0.257, 0.291, 0.7433], ["Y", 0.2496, 0.1315, 0.8742], ["O", 0.1701, 0.84, 0.6451], ["O", 0.3333, 0.159, 0.6442], ["O", 0.6203, 0.9529, 0.8575], ["Y", 0.0678, 0.1529, 0.8064], ["Lu", 0.4766, 0.3436, 0.9306], ["Lu", 0.1431, 0.8948, 0.7483], ["O", 0.8355, 0.7541, 0.8606], ["O", 0.3856, 0.7686, 0.9113], ["O", 0.1423, 0.8516, 0.7049], ["O", 0.9862, 0.6632, 0.8196], ["Lu", 0.0587, 0.2127, 0.9324], ["O", 0.9721, 0.6229, 0.9091], ["O", 0.0153, 0.0125, 0.9627], ["O", 0.4962, 0.483, 0.6469], ["Y", 0.8309, 0.9686, 0.8641], ["Y", 0.4919, 0.2878, 0.6777], ["Y", 0.2052, 0.7069, 0.6771], ["O", 0.4, 0.7378, 0.703], ["O", 0.989, 0.4956, 0.9644], ["O", 0.6617, 0.8317, 0.9631]]}, "definitions": "The barrier for holes is the channel's valence edge less the insulator's, and that for electrons is the insulator's conduction edge less the channel's. By our own rule, the glass's valence edge passes over one filled level for every 20 anions, which in oxides usually puts it 0.2 to 0.7 eV under the highest, and with nitrogen can put it further. Its conduction edge passes over up to as many empty levels that are spread over fewer than ten atoms.", "run_times": ["r²SCAN and HSE06 on the channel's crystal (8 atoms): 8 s on 16 vCPUs (Intel Xeon).", "melt, quench and vibrations of the glass with PET-MAD, 6 runs (100 atoms): 643 to 2,662 s each on 4 vCPUs (AMD EPYC, Intel Xeon).", "r²SCAN relaxation of the glass in the DFT code, 6 runs (100 atoms): 148 to 822 s each on 16 vCPUs (AMD EPYC, Intel Xeon).", "levels of the glass in the DFT code, once with HSE06 and twice with dielectric-dependent PBE0, 6 runs (100 atoms): 433 to 948 s each on 16 vCPUs (AMD EPYC, Intel Xeon).", "melt and quench of the insulator on the channel with PET-MAD, 10 runs (270 atoms): 954 to 1,884 s each on 16 vCPUs (AMD EPYC).", "r²SCAN relaxation of the stack in the DFT code, 10 runs (366 atoms): 256 to 1,182 s each on 16 vCPUs (AMD EPYC, Intel Xeon)."]}